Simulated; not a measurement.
{"material": "amorphous In₆₂Ge₂₅Al₈Sn₅ oxide", "family": "amorphous oxide semiconductors", "design": {"base": "In", "second": "Sn", "second_percent": 5, "third": "Al", "third_percent": 8, "fourth": "Ge", "fourth_percent": 25}, "nominal_atomic_percent": {"Al": 3.02, "Ge": 9.43, "In": 23.4, "O": 62.26, "Sn": 1.89}, "method": "One cell of this glass, which learned potentials quenched from the melt and DFT then relaxed. One cell's values scatter about the glass's. Springs kept the hot anions from pairing. So fast a quench leaves more disorder than a real glass has, and the composition may really crystallise or unmix. VASP then calculated the cells in r²SCAN+rVV10 at one k-point, without spin. A cell counts as relaxed if no force is over 0.15 eV/Å. A learned potential proposes how the ions follow a strain or a field, and directions in which it slides are pinned. That can leave one cell's modulus a fifth too high. The moduli are Voigt's averages, an upper bound. Neighbours are counted within 1.32 times the cation's usual distance to its three nearest anions, and their means are over the cations. The mean bond length averages each kind of bond's median. The formation energy is from the elements' crystals and molecules, whose runs had their own cutoff and k-meshes, with no correction. The electrons' responses are plain r²SCAN's. The spectrum is of independent electrons on a finer mesh, with the empty bands raised by HSE06's shift. Tauc's line is fitted where α is 30,000 to 200,000 per cm, and no gap is given where it ends well below the cells' lowest transitions. The index is at 633 nm, from ε∞ in a finite field, with that spectrum's dispersion.", "check_against_measurements": {"summary": "Against measurements on dense films and bulk glasses of oxides and oxynitrides, this method's mean error, and its root-mean-square error in a change, were: density 1% low and 5% (45 cases); Young's modulus 18% low and 21% (29 cases); index 1% high and 3% (34 cases); dielectric constant κ 3% low and 37% (76 cases); Tauc gap 13% low and 23% (31 cases, and 1 with no value). Over amorphous materials of all sorts, they were 1% high and 2% for 50 bond lengths, and 1% high and 13% for 53 coordination numbers. No formation energy or thermal conductivity was compared.", "properties": {"density": {"bar": "met", "least_change_taken_as_resolved": "12%"}, "Young's modulus": {"bar": "missed, with an error in a change of 21% (23% among films), against a bar of 11% and 64% for predicting no change", "least_change_taken_as_resolved": "26%"}, "refractive index": {"bar": "missed, with an error in a change of 4.1% among films, against a bar of 3.5% and 19% for predicting no change", "least_change_taken_as_resolved": "7%"}, "dielectric constant κ": {"bar": "missed, with an error in a change of 37% (45% among films), against a bar of 15% and 90% for predicting no change", "least_change_taken_as_resolved": "57%"}, "mean bond length": {"bar": "missed, with an error in a change of 2.7% among films, against a bar of 2% and 22% for predicting no change", "least_change_taken_as_resolved": "4%"}, "mean coordination number": {"bar": "missed, with an error in a change of 13% (15% among films), against a bar of 10% and 69% for predicting no change", "least_change_taken_as_resolved": "17%"}}}, "atoms_in_the_cell": {"Al": 3, "Ge": 10, "In": 23, "O": 61, "Sn": 1}, "density_g_per_cm3": 5.914, "youngs_modulus_gpa": 108.713, "mean_coordination": 5.27, "mean_bond_length_angstrom": 2.057, "formation_energy_ev_per_atom": -1.889, "bulk_modulus_gpa": 94.151, "shear_modulus_gpa": 41.571, "failures": [], "structure_from_the_learned_potential": {"cubic_cell_side_angstrom": 10.878, "positions_angstrom": {"Al": [[7.534, 0.682, 6.997], [2.425, 5.591, 10.295], [0.195, 5.457, 1.609]], "Ge": [[10.493, 8.958, 6.745], [7.614, 5.527, 3.632], [1.889, 2.437, 2.544], [10.512, 1.188, 6.41], [6.514, 3.901, 10.1], [3.6, 10.62, 1.194], [2.707, 9.624, 9.562], [7.705, 8.835, 4.787], [9.843, 3.356, 10.029], [10.419, 0.65, 1.238]], "In": [[4.538, 9.177, 6.309], [8.546, 0.756, 3.834], [0.121, 8.039, 10.667], [5.555, 0.458, 9.563], [2.253, 2.19, 10.1], [4.155, 4.716, 1.465], [10.158, 8.099, 3.266], [9.776, 5.99, 7.857], [7.176, 2.151, 1.409], [2.487, 7.289, 7.506], [1.575, 3.938, 7.379], [6.79, 9.525, 1.451], [1.502, 10.592, 4.025], [8.315, 6.228, 0.305], [2.15, 6.728, 4.164], [0.123, 4.124, 4.412], [4.091, 4.41, 4.69], [9.001, 10.783, 9.506], [2.77, 0.688, 7.111], [8.484, 3.78, 6.375], [6.03, 6.298, 6.511], [5.399, 7.416, 9.871], [4.606, 1.101, 3.807]], "O": [[2.065, 4.772, 5.348], [10.076, 9.995, 0.287], [2.301, 9.681, 0.516], [8.122, 7.238, 3.834], [3.446, 10.664, 5.179], [7.001, 2.328, 6.572], [6.982, 7.955, 0.215], [4.036, 1.081, 0.111], [6.236, 8.274, 5.52], [5.821, 2.678, 9.061], [9.136, 1.637, 2.054], [9.403, 8.652, 5.365], [0.635, 3.325, 9.305], [2.929, 9.439, 7.631], [5.663, 3.508, 0.733], [8.791, 4.362, 4.273], [7.072, 0.325, 0.249], [0.369, 10.452, 6.006], [9.234, 1.062, 7.577], [3.187, 2.651, 8.069], [9.895, 7.197, 1.422], [3.717, 5.794, 3.152], [10.558, 10.551, 2.855], [1.131, 1.574, 1.12], [1.784, 8.13, 9.411], [4.486, 9.468, 9.969], [3.443, 7.401, 5.675], [1.118, 1.939, 6.765], [7.212, 10.654, 8.462], [1.215, 1.897, 4.067], [7.358, 5.293, 1.941], [6.575, 1.49, 3.265], [0.402, 7.394, 6.817], [2.726, 3.983, 0.119], [7.62, 10.598, 5.519], [4.023, 6.217, 10.777], [4.977, 7.536, 7.854], [9.041, 4.065, 8.587], [6.73, 5.575, 9.745], [0.92, 3.949, 2.434], [2.893, 0.552, 2.623], [1.228, 8.56, 3.877], [4.927, 0.6, 7.464], [2.105, 5.583, 8.555], [10.544, 4.459, 6.469], [9.962, 1.545, 10.443], [9.602, 2.018, 5.164], [9.941, 4.621, 0.457], [9.55, 6.965, 9.609], [3.588, 3.0, 2.775], [10.012, 9.365, 8.32], [4.931, 10.018, 2.181], [0.222, 6.095, 3.39], [6.164, 5.257, 4.594], [4.77, 4.672, 6.799], [7.992, 3.116, 10.634], [8.007, 5.821, 6.755], [7.947, 9.636, 3.178], [2.013, 0.33, 9.133], [1.297, 6.321, 0.543], [4.3, 2.44, 5.354]], "Sn": [[5.063, 2.733, 7.195]]}}, "structure_relaxed_by_dft": {"cubic_cell_side_angstrom": 10.845, "positions_angstrom": {"Al": [[7.475, 0.659, 6.978], [2.418, 5.575, 10.276], [0.188, 5.455, 1.609]], "Ge": [[10.482, 8.924, 6.748], [7.581, 5.496, 3.614], [1.907, 2.449, 2.523], [10.466, 1.182, 6.414], [6.491, 3.883, 10.045], [3.588, 10.578, 1.191], [2.683, 9.588, 9.529], [7.684, 8.796, 4.78], [9.806, 3.349, 9.992], [10.387, 0.666, 1.231]], "In": [[4.528, 9.164, 6.286], [8.537, 0.746, 3.818], [0.108, 8.025, 10.624], [5.541, 0.447, 9.539], [2.242, 2.188, 10.07], [4.174, 4.72, 1.467], [10.12, 8.082, 3.253], [9.752, 5.965, 7.819], [7.168, 2.175, 1.417], [2.516, 7.249, 7.486], [1.577, 3.927, 7.351], [6.785, 9.502, 1.448], [1.495, 10.577, 4.014], [8.284, 6.198, 0.3], [2.137, 6.722, 4.149], [0.133, 4.091, 4.391], [4.075, 4.41, 4.676], [8.955, 10.745, 9.494], [2.752, 0.682, 7.087], [8.448, 3.765, 6.336], [6.007, 6.284, 6.503], [5.381, 7.402, 9.847], [4.6, 1.101, 3.796]], "O": [[2.065, 4.767, 5.337], [10.027, 9.956, 0.307], [2.272, 9.644, 0.524], [8.098, 7.2, 3.83], [3.426, 10.635, 5.153], [6.971, 2.31, 6.541], [6.971, 7.93, 0.214], [4.022, 1.076, 0.105], [6.207, 8.239, 5.501], [5.821, 2.638, 9.016], [9.119, 1.671, 2.055], [9.379, 8.623, 5.376], [0.634, 3.339, 9.276], [2.912, 9.414, 7.604], [5.634, 3.481, 0.708], [8.764, 4.323, 4.231], [7.068, 0.336, 0.252], [0.38, 10.422, 6.002], [9.179, 1.045, 7.569], [3.184, 2.633, 8.054], [9.855, 7.167, 1.418], [3.706, 5.804, 3.139], [10.523, 10.547, 2.858], [1.134, 1.583, 1.105], [1.779, 8.081, 9.379], [4.467, 9.437, 9.954], [3.45, 7.379, 5.645], [1.107, 1.938, 6.756], [7.181, 10.571, 8.436], [1.205, 1.93, 4.053], [7.286, 5.266, 1.92], [6.566, 1.474, 3.258], [0.428, 7.359, 6.796], [2.731, 3.97, 0.132], [7.58, 10.555, 5.496], [4.008, 6.219, 10.763], [4.942, 7.518, 7.838], [9.001, 4.05, 8.541], [6.693, 5.562, 9.687], [0.944, 3.962, 2.41], [2.881, 0.571, 2.614], [1.223, 8.549, 3.857], [4.929, 0.575, 7.418], [2.115, 5.553, 8.535], [10.513, 4.441, 6.437], [9.942, 1.535, 10.404], [9.566, 2.007, 5.156], [9.901, 4.603, 0.469], [9.514, 6.932, 9.571], [3.61, 3.006, 2.774], [10.026, 9.341, 8.335], [4.922, 9.982, 2.184], [0.21, 6.08, 3.391], [6.138, 5.215, 4.587], [4.75, 4.664, 6.804], [7.971, 3.104, 10.588], [7.989, 5.816, 6.704], [7.954, 9.59, 3.163], [1.98, 0.328, 9.107], [1.286, 6.312, 0.54], [4.268, 2.435, 5.339]], "Sn": [[5.043, 2.722, 7.166]]}}, "run_times": ["melt and quench on the learned potential PET-MAD-S 1.6 (with VASP's single points, to correct its pressure), 6 runs (98 to 101 atoms): 2,268 to 8,767 s each on 16 vCPUs (AMD EPYC, Intel Xeon).", "r²SCAN+rVV10 relaxation in VASP, 6 runs (98 to 101 atoms): 630 to 1,789 s each on 16 vCPUs (AMD EPYC).", "r²SCAN response to a field in VASP, 4 runs (98 to 101 atoms): 1,297 to 5,086 s each on 16 vCPUs (AMD EPYC, Intel Xeon).", "r²SCAN+rVV10 force constants in VASP, 4 runs (98 to 101 atoms): 1,150 to 1,986 s each on 16 vCPUs (AMD EPYC).", "r²SCAN+rVV10 elastic constants in VASP, 6 runs (98 to 101 atoms): 2,087 to 3,332 s each on 16 vCPUs (AMD EPYC).", "HSE06 levels in VASP, 4 runs (98 to 101 atoms): 205 to 350 s each on 16 vCPUs (AMD EPYC, Intel Xeon).", "r²SCAN optical spectrum in VASP, 4 runs (98 to 101 atoms): 1,322 to 4,182 s each on 16 vCPUs (AMD EPYC)."]}